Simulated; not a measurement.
{"formula": "MnZnGa2", "space_group": "P4/mmm", "property": "altermagnetism and spin splitting", "method": {"name": "r²SCAN", "program": "dft", "known_error": "Its classing of a given order agreed with a second analysis for all 137 antiferromagnets in our tests, so it is as sure as the calculated order and structure."}, "notes": ["The remaining notes are on the crystal's structure and ground state.", "r²SCAN can give a metal moments that are too large, or that the real one lacks, and can choose the wrong order."], "values": {"is_altermagnet": false, "largest_spin_moment_within_a_sphere_μB": 3.62}, "structure": {"cell": {"a": 3.924, "c": 3.818}, "sites": [["Mn", "1a", 0, 0, 0], ["Zn", "1c", 0.5, 0.5, 0], ["Ga", "2e", 0, 0.5, 0.5]], "relaxed_in": "r²SCAN", "starting_structure": "a calculated one from the Alexandria database"}, "ground_state": {"method": "r²SCAN", "program": "dft", "energy_above_hull_meV_per_atom": 18, "magnetic_order": "antiferromagnetic"}, "notes_on_the_results": {"notes": ["In the calculated order, spins are opposed in all of the Mn–Mn pairs at 3.82 Å and in all at 3.92 Å. The real crystal's pattern can be another.", "It isn't an altermagnet, since a translation takes one spin's atoms to the other's, which makes the two spins' bands the same at every k-point. None of the orders that were searched is one."]}}